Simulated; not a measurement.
{"film": "amorphous In–Zn oxide (In:Zn = 5:1)", "defect": "an oxygen vacancy", "method": "Plane-wave PAW DFT in VASP 6.6.1, with the potentials In_d, Ga_d_GW, Zn, O and H, at 450 eV, in a periodic amorphous cell of about 72 metal atoms, made self-consistent at the one k-point (¼, ¼, ¼). Each run begins with a rough one in PBEsol, which in a charged cell gives a BRMIX warning, as it starts from neutral atoms. Every run is a single point at a structure that r²SCAN relaxed in our DFT code, in a cell that a learned potential had quenched. A defect's structure is a minimum from a search about one site. It needn't be the lowest there, nor its charge the stable one. The cell has one defect for about 100 O, and a uniform background cancels any charge. Its O are matched to the perfect film's by the least movement, which also names any vacant site, and a distance from the defect is from the nearest of that site and its H. r²SCAN and LAK are meta-GGAs, and HSE06 is a screened hybrid. A shift is a core electron's binding energy, as XPS sees it, less its element's mean in the perfect cell. An initial-state shift has no hole, and is that of the depth of r²SCAN's 1s level, for the metals too. A shift with the hole comes from the cost in total energy of taking an electron from one atom's O 1s, In 3d, Ga 2p or Zn 2p shell and out of the cell, while the valence electrons relax, without spin, and the atoms and the other core electrons are held. That cost less the 1s level's depth is set against its mean over eight O, or two atoms of that metal, drawn at random from the perfect cell, and the difference is added to the initial-state shift. A defect's cell is aligned with the perfect one on the levels of the half of the atoms that lie furthest from the defect. The atoms described are any hydroxyl's O, the nearest metal to any H on metal and, where electrons are trapped, the nearby metal or pair of metals whose spheres gain most s electrons in r²SCAN. Beside an H, those must also match the metals that hold the electrons in our DFT code. If that leaves no O or no metal, the most changed one is added, which is that within 4 Å whose 1s level the defect moves most, up or down. In, Ga and Zn count as bonded to O within 2.65, 2.35 and 2.5 Å, and to H within 2.45, 2.2 and 2.25, and H to O within 1.3.", "film's_making": "The film is modelled by 7 cubic, periodic and stoichiometric cells of 174 atoms, with no surface and no hydrogen of their own. A learned potential cooled each from a melt, at 30 K/ps from 1,900 to 700 K, at no pressure. Most compositions were cooled more slowly, but those like this one then tend to crystallise. 1 more of this film's cells was dropped for beginning to crystallise. r²SCAN relaxed the cells to zero pressure, though a cube keeps a shear stress of about 1 GPa, and aged them: it put a vacancy (neutral, and +2) or a proton at each O, or a hydride beside each metal atom, relaxed, undid that and relaxed again, and kept any form that was over 0.04 eV lower with no O–O or metal–metal bond. A wider search can still find lower ones. A sputtered or ALD film isn't made so, and its structure may differ.", "known_errors": "An initial-state shift can have the wrong sign beside a defect: in our first 450 or so defects, r²SCAN's hole added 0.4 to 1.0 eV at a hydroxyl, and took 0.3 to 1.0 eV from a metal with trapped electrons, 0.2 ± 0.1 from a hydride's metal and 0.1 ± 0.2 from an O beside a vacancy. Beside a charged defect that was alone, with no free carriers, the shifts would be roughly 0.2 eV higher for each positive charge and lower for each negative one, which can be 100% of them, and that isn't added. The few drawn atoms leave the zero of the shifts with a hole unsure by about 0.04 eV, or 8% of a shift of 0.5 eV. In five defects' cells, a cutoff of 600 eV or four k-points moved r²SCAN's shifts by at most 0.01 eV, or 2% of their mean size. Between gases, such shifts were within about 5% of those of PySCF with all electrons, though each metal had only two or three gases. No larger cell was tried, and no second code has repeated a film.", "lab_check": "Against hydroxyls' measured O 1s shifts in eight crystalline hydroxides and oxyhydroxides, r²SCAN's were 14% (0.16 eV) off on average, mostly too small, which passes our bar of 25%. LAK's and HSE06's were 12% off. In amorphous InGaZnO₄, ZnGa₂O₄ and ZnAl₂O₄, seven separations of O 1s from a metal's line, less the same in that metal's own oxide, were 92% (0.23 eV) off in r²SCAN, which misses that bar, though the sources themselves scatter by 0.1 to 0.3 eV. The shifts of metal–metal bonds in GaSe and InSe had the right sign and were 33% too small, but are too few for a test. No shift at a vacancy or a hydride was checked.", "series": "XPS shifts: oxygen vacancies in amorphous In–Zn oxide (In:Zn = 5:1)", "cell": {"name": "cell 4, site 150", "atoms_with_no_defect": "In60 Zn12 O102", "side_Å": 13.25, "film's_density_g/cm³": 6.63}, "charge": "0", "metals_about_the_vacant_site_in_the_perfect_film": "In3", "atoms_within_4_Å_of_the_defect_or_described_below,_by_their_numbers_in_this_cell,_xyz_in_Å": "the vacant site: 0.00 0.00 0.00; In 51: 0.33 0.05 -1.54; In 1: -1.49 -0.91 0.69; In 42: 1.53 -0.26 1.42; O 130: -0.44 -0.67 2.66; O 129: 1.23 1.67 2.12; O 166: -2.94 0.66 0.41; O 119: -0.94 -2.90 0.14; O 154: 0.77 2.97 -0.23; O 111: -1.24 0.88 -2.70; O 75: 1.80 -2.31 1.04; O 168: 0.79 -2.08 -2.25; O 80: 3.17 0.65 0.40; O 161: 1.87 0.91 -2.58; In 2: -2.87 1.66 -1.50; In 19: 0.96 -3.47 -0.55; Zn 65: -0.63 3.60 0.84; In 23: -0.33 1.40 3.49; O 149: -3.15 -2.01 1.25; In 27: 2.62 2.80 0.94", "about_this_form": ["In r²SCAN this form's highest filled level lies 0.3 to 0.7 eV under the conduction edge. "], "atoms": [{"line": "O 1s of atom 168", "is": "the most changed O within 4 Å", "neighbours_(and_how_many_O_each_metal_has)": "Zn at 1.97 Å (4 O), In at 2.12 Å (6 O), In at 2.21 Å (6 O), In at 2.29 Å (3 O)", "from_the_defect_Å": 3.16, "in_the_perfect_film": "Zn at 1.98 Å (4 O), In at 2.13 Å (4 O), In at 2.14 Å (6 O), In at 2.23 Å (6 O)", "moved_from_there_Å": 0.05, "initial-state_shift_in_r²SCAN_eV": 0.61, "of_which_the_change_from_the_perfect_film_eV": -0.27, "shift_with_the_hole_eV": {"r²SCAN": 0.58, "LAK": 0.58, "HSE06": 0.58}}, {"line": "In 3d of atom 51", "is": "a metal with a share of the trapped electrons", "neighbours": "O at 2.04, 2.12 and 2.29 Å; nearest metal In at 3.03 Å", "from_the_defect_Å": 1.57, "in_the_perfect_film": "O at 2.00, 2.02, 2.06 and 2.13 Å; nearest metal Zn at 3.27 Å", "moved_from_there_Å": 0.45, "s_electrons_gained_in_r²SCAN": 0.12, "initial-state_shift_in_r²SCAN_eV": 0.65, "of_which_the_change_from_the_perfect_film_eV": 0.46, "shift_with_the_hole_eV": {"r²SCAN": 0.01, "LAK": 0.0, "HSE06": 0.04}}], "other_atoms_within_4_Å": {"columns": "the atom (and its neighbours), its distance from the defect in Å, its initial-state shift in r²SCAN, and the change in that from the perfect film, in eV", "rows": ["In 1 (4 O, was 5 O) 1.88 0.40 0.55", "In 42 (5 O, was 6 O) 2.10 0.20 0.57", "O 130 (In4) 2.78 0.66 0.12", "O 129 (In3) 2.96 -0.58 0.17", "O 166 (In4) 3.04 0.19 0.05", "O 119 (In3Zn) 3.05 -0.16 0.09", "O 154 (In2Zn) 3.07 -0.31 0.15", "O 111 (In4) 3.10 0.33 -0.16", "O 75 (In3Zn) 3.11 0.30 0.18", "O 80 (In4) 3.26 -0.12 0.10", "O 161 (In3) 3.31 -0.29 -0.17", "In 2 (6 O) 3.64 0.17 -0.10", "In 19 (6 O) 3.64 -0.29 -0.06", "Zn 65 (4 O) 3.74 -0.21 0.08", "In 23 (5 O) 3.78 -0.01 0.02", "O 149 (In3Zn) 3.94 -0.76 -0.07", "In 27 (6 O) 3.95 -0.16 0.17"]}, "initial-state_shifts_in_r²SCAN_of_the_cell's_101_O": {"mean_change_from_the_perfect_film_of_the_11_within_4_Å_eV": 0.02, "greatest_eV": {"here": 0.7, "at_the_same_sites_in_the_perfect_film": 0.88}, "number_over_+0.8_eV": {"here": 0, "at_the_same_sites_in_the_perfect_film": 1}}, "mean_seconds_for_one_hole_on_16_vCPUs,_with_the_last_two_starting_from_r²SCAN's_orbitals": {"the start in PBEsol": 240, "r²SCAN": 354, "LAK": 522, "HSE06": 2175}, "run_times": ["r²SCAN ground state, with core levels and field gradients, in VASP, 2 runs (173 to 174 atoms): 455 to 573 s each on 16 vCPUs (Intel Xeon).", "single points with a core hole in r²SCAN, then LAK, then HSE06, in VASP, 2 runs (173 atoms): 3,027 to 3,559 s each on 16 vCPUs (AMD EPYC, Intel Xeon).", "LAK ground state, with core levels and field gradients, in VASP (173 atoms): 701 s on 16 vCPUs (AMD EPYC).", "HSE06 ground state, with core levels and field gradients, in VASP (173 atoms): 3,323 s on 16 vCPUs (AMD EPYC)."]}